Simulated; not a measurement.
{"formula": "K3AmO4", "space_group": "P2/c", "property": "relaxed structure and formation energy", "method": {"name": "r²SCAN", "program": "dft", "known_error": "On compounds of Pa to Cm in our tests, with or without rVV10, it missed over 50 measured formation enthalpies by 0.07 to 0.08 eV per atom and 147 volumes by 2.2% on average."}, "notes": ["DFT took every step of the relaxation. No distortion of lower symmetry was looked for, except any that an order of spins or orbitals brings, so the crystal may be unstable against one.", "The values with spin–orbit coupling rest on a further run, with no atom moved and the spins started along c. All the others leave it out. With Pa to Cm we haven't tested the coupling's effect on the formation energy against measurement, and it can differ much between functionals and between programs.", "The hull is built from a list of measured and predicted phases of these elements, in the same method. Most of those were relaxed by a learned potential and then loosely by DFT, which in a few left the potential's cell as it was.", "In our tests the cohesive energies of Th to Cm missed by up to 1 eV per atom.", "The density takes Am's mass number as 243.", "A label such as K1 counts that element's sites, in the structure's order.", "The formation energy is relative to bcc K, distorted double hcp Am (antiferromagnetic in r²SCAN, unlike the real metal) and O₂ molecules.", "Nearly all the compounds of Am from which the hull is built are copies of like elements' compounds, so a missing competing phase is likelier than usual.", "A partly filled 5f shell has several states in r²SCAN, and a calculation can end in one that is up to 0.1 eV per atom above the lowest, with another gap and another ranking of the magnetic orders. In our tests against measurement, r²SCAN bound trivalent americium too weakly, by about 0.8 eV for each Am atom, and tetravalent by 0.4. So it can make americium divalent where it really isn't.", "The moments on americium are the spins alone, without the orbital moment, which opposes the spin and is usually as large or larger. The real moments on americium, and their order, may be quite different, or they may vanish.", "Americium has no stable isotope, so this crystal is radioactive.", "r²SCAN can choose the wrong magnetic order, or give one to a crystal that really has none."], "caution": "Some of these results are doubtful; see the notes after them.", "values": {"formation_energy_eV_per_atom": -2.121, "energy_above_hull_meV_per_atom": 0, "cohesive_energy_eV_per_atom": 4.15, "band_gap_eV": 0.51, "gap_is_direct": false, "least_direct_gap_eV": 0.65, "density_g_per_cm3": 5.0, "volume_Å3_per_atom": 17.61, "magnetic_order": "ferromagnetic", "kind_of_order_is_decided_in_this_method": false, "net_moment_μB_per_formula_unit": 4.0, "formation_energy_with_spin_orbit_eV_per_atom": -2.196, "band_gap_with_spin_orbit_eV": 0.51, "dimensions_of_bonding": 3, "is_polar": false, "nearest_neighbours_Å": {"Am–O": 2.06, "K–O": 2.59}, "neighbours": {"K1": "6 O (2 at 2.63, 2 at 2.66 and 2 at 2.94 Å)", "K2": "6 O (2 at 2.59, 2 at 2.99 and 2 at 3.25 Å, the nearest two 160° apart)", "K3": "6 O (2 at 2.68, 2 at 2.70 and 2 at 2.75 Å)", "Am": "6 O (2 at 2.06, 2 at 2.19 and 2 at 2.28 Å) [AmO₆ octahedron, uneven bonds, angles 76 to 98°]", "O1": "1 Am at 2.06 Å and 5 K (4 at 2.59 to 2.75 and 1 at 3.25 Å)", "O2": "2 Am at 2.19 and 2.28 Å (104° apart) and 4 K at 2.66 to 2.99 Å"}, "shortest_distances_of_other_pairs_Å": {"Am–Am": 3.52, "K–K": 3.52, "K–Am": 3.68}, "lowest_mixture_of_other_formulas": [{"formula": "K4AmO5", "space_group": "P-1", "share_of_atoms": 0.625, "formation_energy_eV_per_atom": -1.961, "structure_is_by_analogy": true}, {"formula": "K2AmO3", "space_group": "C2/c", "share_of_atoms": 0.375, "formation_energy_eV_per_atom": -2.334, "structure_is_by_analogy": true}], "energy_above_that_mixture_meV_per_atom": -20}, "structure": {"cell": {"a": 6.525, "b": 7.412, "c": 6.172, "beta": 109.32}, "sites": [["K", "2e", 0, 0.1205, 0.25], ["K", "2e", 0, 0.6302, 0.25], ["K", "2f", 0.5, 0.3858, 0.25], ["Am", "2f", 0.5, 0.886, 0.25], ["O", "4g", 0.2937, 0.3102, 0.5619], ["O", "4g", 0.3174, 0.09, 0.0062]], "relaxed_in": "r²SCAN", "before_relaxation": {"source": "a guess, made by putting other elements into another crystal's structure, with its cell estimated from like compounds, by learned potentials and a fit to DFT's volumes", "space_group": "P2/c", "cell": {"a": 6.563, "b": 7.42, "c": 6.181, "beta": 109.56}, "sites": [["K", "2e", 0, 0.1241, 0.25], ["K", "2e", 0, 0.6422, 0.25], ["K", "2f", 0.5, 0.3867, 0.25], ["Am", "2f", 0.5, 0.8861, 0.25], ["O", "4g", 0.2962, 0.3082, 0.564], ["O", "4g", 0.3144, 0.089, 0.0077]]}}, "notes_on_the_results": {"notes": ["Through its 6 O, Am shares edges with 2 Am. That count leaves out K.", "Another structure of this formula, one built by analogy with a form of K₃PuO₄, in space group Cmmm, lies 4 meV per atom above the crystal, which counts as a tie, and has nearly the same volume.", "The relaxed crystal is itself among the listed phases, one built by analogy with a form of K₃NpO₄.", "The magnetic order is undecided, since the lowest states are too close to rank with confidence.", "The band gap is indirect, from a point near k = (0.44, 0, −0.48) to the zone-boundary point k = (0.5, 0, 0). Both edges of the gap belong to the majority spin. The least direct gap within one spin lies at the zone-boundary point k = (0.5, 0.5, 0). r²SCAN puts the filled 5f levels of americium too high and the empty ones too low, so the real gap may be much wider than r²SCAN's, as it was by 1.5 to 2 eV in our tests of three dioxides. Here k is in the reciprocal axes of the conventional cell.", "Spin–orbit coupling changes the gap by at most a third, and on average narrows the direct gaps by under a third of the least one, so the bands are taken not to be inverted by it."]}, "run_times": {"relaxation_and_ground_state": ["r²SCAN single point, 7 runs (16 atoms, spin-polarised): from 51 s to 86 s (both of those: 48 k-points, light settings) on 4 vCPUs (Intel Xeon), summing to 7.5 min.", "r²SCAN single point, 14 runs (spin-polarised): from 23 s (32 atoms, 24 k-points, light settings) to 2.5 min (64 atoms, 12 k-points, light settings) on 16 vCPUs (Intel Xeon), summing to 12 min.", "r²SCAN relaxation (16 atoms, 72 k-points, spin-polarised, 8 steps): 3.9 min on 16 vCPUs (Intel Xeon).", "r²SCAN single point with band energies, 4 runs (16 atoms, spin-polarised): from 17 s (48 k-points, bands at 19 k-points) to 1.7 min (144 k-points, bands at 152 k-points) on 16 vCPUs (Intel Xeon), summing to 3.7 min.", "r²SCAN+SOC single point with band energies, 2 runs (16 atoms, 48 k-points): 3.5 min (bands at 19 k-points) and 14 min (with a search for the band edges over many further k-points) on 16 vCPUs (Intel Xeon).", "Together these used 10 vCPU-hours."]}}